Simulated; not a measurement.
{"title": "La dissolved in TiSi", "series": ["Guests in TiSi, on the Si site", "Guests in TiSi, on the Ti site", "La in silicides, on a metal's site", "La in silicides, on a non-metal's site"], "method": "Plane-wave PAW DFT in our DFT code, in a neutral periodic cell of the ideal crystal, of fixed size, at 0 K, with no zero-point energy or spin–orbit coupling. The learned potential PET-MAD-S 1.6 proposed starting structures, and gives none of the values. r²SCAN relaxed them with quicker settings: a 2×2×2 k-mesh, a smearing of 0.2 eV, coarser grids, larger cores for a host's late metals, and plane waves that fade out around 390 eV. r²SCAN's energies are single points at those structures, on a 6×6×5 mesh (interpolated from a coarser one) with that cutoff at 390 eV and a search for lower electronic and magnetic states, and are extrapolated from a smearing of 0.1 eV to none. PBEsol, RPBE and optB86b-vdW gave single points on the coarse mesh, with spin only where r²SCAN has moments and with those structures stretched to each one's own lattice, and take r²SCAN's correction for the mesh.", "definitions": "A solution energy is that of putting one guest atom in the crystal, and is positive where that costs energy. The guest comes from double hexagonal close-packed La. A removed host atom goes to a reservoir at either of two limits. Each is where the host meets that pure element (hexagonal close-packed Ti; diamond-cubic Si) or, if that comes first, where the other element's vacancies cost nothing. Each method has its own limits, which are named as in r²SCAN. These are outer bounds, which ignore antisites, the host's other compounds and any that the guest would form. A relaxation volume is by how much the defect would swell the crystal at a fixed shape (which the bulk modulus also assumes), from the cell's pressure. The strain energy is roughly what that swelling would take off the solution energy, and hasn't been taken off. A route's highest saddle includes the making of any vacancy, and so is its activation energy in equilibrium, along its easiest direction. Routes and sites that aren't listed aren't compared, and may be lower.", "known_errors": "These solution energies haven't been checked against measurements. In compounds, activation energies were on average 51% off the measured ones, and 9 of 10 were too high. That misses our mark for the values. In tests, a final mesh 1.6 times as dense moved 9 solution energies by 0.03 eV on average (0.9% of their size, and 0.06 eV at most). Cells of twice the size moved 15 solution energies by 0.05 eV on average (1.4% of their size, and 0.19 eV at most). VASP in our DFT code's place moved 9 solution energies by 0.01 eV on average (0.3% of their size, and 0.03 eV at most).", "doubts": ["Some of these results are doubtful; see the notes after them."], "host": {"name": "TiSi", "structure": "FeB type", "space_group": "Pnma (62)", "r²SCAN lattice constants, Å": [6.507, 3.631, 4.99], "r²SCAN bulk modulus, GPa": 155, "supercell": "96 sites, at least 11.91 Å from their images", "formation energy, eV per atom": {"r²SCAN": -0.81, "PBEsol": -0.85, "RPBE": -0.74, "optB86b-vdW": -0.77}, "r²SCAN mean Bader charges, e": {"Ti": 1.26, "Si": -1.26}, "r²SCAN chemical potentials, in eV from the pure elements'": {"Ti-rich": {"Ti": 0.0, "Si": -1.61}, "Si-rich": {"Ti": -1.61, "Si": 0.0}}}, "sites": {"on the Ti site": {"solution energy, eV": {"against pure Ti": {"r²SCAN": 3.41, "PBEsol": 3.18, "RPBE": 2.91, "optB86b-vdW": 3.05}, "Ti-rich": {"r²SCAN": 3.41, "PBEsol": 3.18, "RPBE": 2.91, "optB86b-vdW": 3.05}, "Si-rich": {"r²SCAN": 1.8, "PBEsol": 1.47, "RPBE": 1.43, "optB86b-vdW": 1.5}}, "agreement": "r²SCAN, PBEsol, RPBE and optB86b-vdW put its value against pure Ti from 2.91 to 3.41 eV, a spread of 15% of r²SCAN's value.", "in r²SCAN": {"guest's nearest atoms' distances, Å": {"Si": [2.73, 2.73, 2.73, 2.74, 2.74, 2.86, 2.9], "Ti": [3.22, 3.22, 3.26, 3.26, 3.29, 3.29, 3.51]}, "guest's Bader charge, e": 0.97, "guest's Bader volume, Å³": 18.4, "guest's moment, μB": 0.0, "relaxation volume, Å³": 21.7, "those distances in the perfect crystal, Å": {"Si": [2.56, 2.57, 2.57, 2.57, 2.57, 2.72, 2.76], "Ti": [3.19, 3.19, 3.23, 3.23, 3.23, 3.23]}, "guest's distance from the site, Å": 0.05, "largest move of a host atom, Å": 0.21, "strain energy of the fixed cell, eV": 0.16, "atoms around the guest (x y z from it, Å)": "Si -0.89 0.00 -2.58; Si -1.52 1.90 1.24; Si -1.52 -1.90 1.24; Si 1.99 1.88 0.12; Si 1.99 -1.88 0.12; Si -0.89 0.00 2.72; Si 2.55 0.00 -1.37; Ti -2.30 1.85 -1.28; Ti -2.30 -1.85 -1.28; Ti 1.04 -1.82 -2.50; Ti 1.04 1.82 -2.50; Ti 0.97 -1.85 2.54; Ti 0.97 1.85 2.54"}}, "on the Si site": {"solution energy, eV": {"against pure Si": {"r²SCAN": 5.18, "PBEsol": 4.94, "RPBE": 4.94, "optB86b-vdW": 4.81}, "Ti-rich": {"r²SCAN": 3.57, "PBEsol": 3.23, "RPBE": 3.46, "optB86b-vdW": 3.27}, "Si-rich": {"r²SCAN": 5.18, "PBEsol": 4.94, "RPBE": 4.94, "optB86b-vdW": 4.81}}, "agreement": "r²SCAN, PBEsol, RPBE and optB86b-vdW put its value against pure Si from 4.81 to 5.18 eV, a spread of 7% of r²SCAN's value.", "in r²SCAN": {"guest's nearest atoms' distances, Å": {"Ti": [2.44, 2.56, 2.57, 2.97, 2.97, 3.1], "Si": [2.87, 2.87, 3.02]}, "guest's Bader charge, e": 0.32, "guest's Bader volume, Å³": 20.7, "guest's moment, μB": 0.0, "relaxation volume, Å³": 17.7, "those distances in the perfect crystal, Å": {"Si": [2.39, 2.39], "Ti": [2.56, 2.57, 2.57, 2.57, 2.57, 2.72, 2.76]}, "guest's distance from the site, Å": 0.77, "largest move of a host atom, Å": 0.5, "strain energy of the fixed cell, eV": 0.11, "atoms around the guest (x y z from it, Å)": "Ti 1.36 0.00 -2.03; Ti -1.41 -2.11 -0.38; Ti -1.41 2.11 -0.38; Si -0.39 -1.82 2.19; Si -0.39 1.82 2.19; Ti 2.08 1.93 0.86; Ti 2.08 -1.93 0.86; Si -3.01 0.00 -0.29; Ti -2.24 0.00 2.14; Si -0.40 -1.80 -2.80; Si -0.40 1.81 -2.80; Si 3.42 0.00 -0.31; Ti 1.02 0.00 3.32"}}}, "compared": {"Ti-rich": {"lowest of these sites": {"r²SCAN": "Ti site", "PBEsol": "Ti site", "RPBE": "Ti site", "optB86b-vdW": "Ti site"}, "each route's highest saddle over the guest on its lowest site, or in a pair with a vacancy where that lies lower, eV": {"by Si vacancies": {"r²SCAN": 3.02, "PBEsol": 2.97, "RPBE": 2.86, "optB86b-vdW": 2.97}}, "such a pair's depth under the lowest site, with its vacancy paid for and with no clusters, eV": {"on Si sites": {"r²SCAN": 0.9, "PBEsol": 0.72, "RPBE": 0.48, "optB86b-vdW": 0.69}}}, "Si-rich": {"lowest of these sites": {"r²SCAN": "Ti site", "PBEsol": "Ti site", "RPBE": "Ti site", "optB86b-vdW": "Ti site"}, "each route's highest saddle over the guest on its lowest site, eV": {"by Si vacancies": {"r²SCAN": 6.95, "PBEsol": 7.38, "RPBE": 6.82, "optB86b-vdW": 6.92}}}}, "notes_on_the_results": {"doubts": ["The route by Si vacancies has doubts, which its own record lists."]}, "run_times": ["r²SCAN relaxation of the perfect supercell, in our DFT code (96 atoms): 67 s on 16 vCPUs (AMD EPYC).", "r²SCAN single points at the full cutoff, on the fine mesh with a search for lower electronic states, and on the coarse mesh, in our DFT code, 3 runs (96 atoms): 22 to 30 s each on one H100.", "single points in PBEsol, RPBE, optB86b-vdW, in our DFT code, 3 runs (96 atoms): 9 to 13 s each on one H100.", "relaxations of a reference crystal or molecule in each functional, in our DFT code, 8 runs (2 to 8 atoms): 5 to 53 s each on 8 vCPUs (AMD EPYC).", "a search for single sites' forms with the learned potential PET-MAD-S 1.6, which only proposes structures, 2 runs (96 atoms): 68 to 74 s each on 4 vCPUs (AMD EPYC).", "r²SCAN relaxations of one site, in our DFT code, 2 runs (96 atoms): 49 to 70 s each on 8 vCPUs (AMD EPYC 9755)."]}